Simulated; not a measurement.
{"formula": "MnFeO(BO3)", "space_group": "Pnma", "property": "surface energy and band edges", "of": {"face": "(1 1 0)", "termination": "half a plane of O, with O at 0.08 Å beneath it as cut"}, "method": {"name": "r²SCAN+U (U = 1.7 eV on Mn and 2.5 eV on Fe) on a slab, with HSE06 for the band edges that are marked so", "program": "dft", "known_error": "Magnets with a gap are untested, and on ten faces of other crystals ionisation energies were on average 0.8 eV too low in r²SCAN and 0.4 eV off in HSE06, and up to 1.7 and 1.1 too low. No slab in those tests had a U."}, "notes": ["The slab was started in the crystal's magnetic order, and no other was tried at the face.", "The band edges are the crystal's own, and leave out the face's states in the gap.", "The moments are sizes, for each element's outermost atoms, however deep those lie. Each is within a sphere whose radius is about 0.4 of its atom's shortest bond, so a change in that bond at the face changes the value by that alone.", "The cut leaves half of one plane on each side, and a face that ends in a whole plane can have very different values.", "The cut breaks 8.4 Fe–O (2.02 to 2.14 Å) and 8.4 Mn–O (2.08 to 2.26 Å) bonds per nm², for the two new faces together.", "With a U, the d or f electrons at a face may have several states, and no other was sought.", "The slab is bare and stoichiometric. A learned potential (PET-OMat) chose its cut and starting positions, from which r²SCAN+U relaxed it, with its middle held. A reconstruction may have been missed.", "The remaining notes are on the crystal's structure and ground state.", "In our tests on oxides, the gap in r²SCAN with a U missed measured ones by 0.5 eV on average, and was about as often too wide as too narrow.", "r²SCAN+U can choose the wrong magnetic order, or give one to a crystal that really has none."], "structure": {"cell": {"a": 9.55, "b": 3.158, "c": 9.454}, "sites": [["Mn", "4c", 0.0977, 0.25, 0.1823], ["Fe", "4c", 0.116, 0.25, 0.564], ["B", "4c", 0.1733, 0.25, 0.8678], ["O", "4c", 0.0047, 0.25, 0.3842], ["O", "4c", 0.0325, 0.25, 0.8729], ["O", "4c", 0.2432, 0.25, 0.7387], ["O", "4c", 0.2495, 0.25, 0.994]], "relaxed_in": "r²SCAN+U (U = 1.7 eV on Mn and 2.5 eV on Fe)", "starting_structure": "a calculated one from the Materials Project", "slab": {"atoms": 168, "thickness_A": 18.0, "surface_cell": {"a": 9.45, "b": 10.06, "gamma": 90.0}}}, "values": {"surface_energy_J_per_m2": 0.86, "ionisation_energy_eV": 4.7, "electron_affinity_eV": 3.92, "ionisation_energy_hse06_eV": 5.19, "electron_affinity_hse06_eV": 3.66, "gap_at_face_eV": 0.36, "empty_surface_states_below_conduction_bottom_eV": 0.41, "tensile_surface_stress_averaged_over_directions_N_per_m": 1.6, "outer_atoms_move_out_from_slab_middle_A": {"O": -0.16}, "moment_within_spheres_of_topmost_atoms_μB": {"O": 0.19, "Mn": 3.99, "Fe": 3.31}, "their_moment_within_spheres_in_the_crystal_μB": {"O": 0.32, "Mn": 4.13, "Fe": 3.97}}, "ground_state": {"method": "r²SCAN+U", "program": "dft", "energy_above_hull_meV_per_atom": 10, "magnetic_order": "ferrimagnetic"}, "notes_on_the_results": {"notes": ["Another cut of this face gives 0.85 J/m²."]}, "run_times": {"this_property": ["The learned potential PET-OMat, first guess at the structure, which DFT may not use (28 atoms): 9 s on 4 vCPUs (Intel Xeon).", "The learned potential PET-OMat, screening and relaxations of candidate slabs, 6 runs: from 12 s (at most 96 atoms) to 28 min (at most 200 atoms, 9 faces) on 16 vCPUs (AMD EPYC), summing to 44 min.", "r²SCAN+U relaxation in a fixed cell, 10 runs (spin-polarised, cell with vacuum): from 3.7 min (112 atoms, 6 k-points, 5 steps) to 17 min (112 atoms, 9 k-points, 7 steps) on 16 vCPUs (Intel Xeon), summing to 95 min.", "r²SCAN+U single point, 18 runs (spin-polarised): from 23 s (28 atoms, 117 k-points) to 7.7 min (168 atoms, 9 k-points, cell with vacuum) on 16 vCPUs (Intel Xeon), summing to 63 min.", "r²SCAN+U single point with band energies, 6 runs (spin-polarised): from 13 s (28 atoms, 81 k-points, bands at 1 k-point) to 19 min (168 atoms, 9 k-points, bands at 12 k-points, cell with vacuum) on 16 vCPUs (Intel Xeon), summing to 67 min.", "r²SCAN+U single point with band energies (28 atoms, 32 k-points, bands at 1 k-point, spin-polarised): 32 s on 4 vCPUs (Intel Xeon).", "HSE06 single point with band energies (28 atoms, 32 k-points, bands at 1 k-point, spin-polarised): 71 s on 16 vCPUs (AMD EPYC).", "HSE06 single point, 5 runs (112 atoms, 4 k-points, spin-polarised, cell with vacuum): 9.7 to 24 min each on 16 vCPUs (Intel Xeon), summing to 91 min.", "Together these used 96 vCPU-hours.", "These runs were for 5 cuts of its faces together."]}}